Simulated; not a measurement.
{"formula": "C20H32Cl9In3P4", "space_group": "P1", "property": "surface energy and band edges", "of": {"face": "(0 0 1)", "terminations": ["H, with CH2 at 0.81 Å, 2 H at 0.96 Å, H (out of HCl) at 1.35 Å and 2 C at 1.64 Å beneath it as cut", "Cl (out of HCl), with InCl at 2.02 Å beneath it as cut"]}, "method": {"name": "r²SCAN+rVV10 on a slab", "program": "dft"}, "notes": ["The cut isn't flat, but goes round some atoms.", "The cut breaks no bond between nearest neighbours.", "The slab's two sides differ, so its energy and stress are their means, and any pair of numbers is in the order of the terminations.", "The slab is bare and stoichiometric. A learned potential (PET-OMat) chose its cut.", "The remaining notes are on the crystal's structure and ground state.", "The gap in r²SCAN+rVV10 is typically 20 to 30% too narrow, by our tests."], "caution": "Some of these results are doubtful; see the notes after them.", "structure": {"cell": {"a": 8.029, "b": 9.342, "c": 12.77, "alpha": 102.39, "beta": 93.37, "gamma": 93.09}, "sites": [["In", "1a", 0.0053, 0.0007, 0.003], ["In", "1a", 0.0903, 0.482, 0.5936], ["In", "1a", 0.6742, 0.3988, 0.4385], ["C", "1a", 0.1429, 0.5563, 0.8944], ["C", "1a", 0.1432, 0.0798, 0.4893], ["C", "1a", 0.1827, 0.6696, 0.1954], ["C", "1a", 0.2445, 0.7975, 0.2673], ["C", "1a", 0.2607, 0.54, 0.1924], ["C", "1a", 0.2935, 0.2166, 0.7036], ["C", "1a", 0.3234, 0.2236, 0.2418], ["C", "1a", 0.3582, 0.3481, 0.7741], ["C", "1a", 0.3729, 0.0871, 0.7035], ["C", "1a", 0.3844, 0.7954, 0.3358], ["C", "1a", 0.402, 0.536, 0.2608], ["C", "1a", 0.4318, 0.6636, 0.8003], ["C", "1a", 0.4649, 0.666, 0.3338], ["C", "1a", 0.5014, 0.3457, 0.8412], ["C", "1a", 0.5141, 0.0865, 0.7714], ["C", "1a", 0.5788, 0.2161, 0.8402], ["C", "1a", 0.5947, 0.3173, 0.1298], ["C", "1a", 0.6185, 0.8005, 0.5481], ["C", "1a", 0.8159, 0.7528, 0.3605], ["C", "1a", 0.9419, 0.1298, 0.6755], ["P", "1a", 0.1091, 0.2093, 0.6122], ["P", "1a", 0.2638, 0.5213, 0.7776], ["P", "1a", 0.4947, 0.3613, 0.2554], ["P", "1a", 0.6502, 0.6721, 0.4242], ["H", "1a", 0.0389, 0.0825, 0.4309], ["H", "1a", 0.0445, 0.469, 0.8867], ["H", "1a", 0.0734, 0.6713, 0.1416], ["H", "1a", 0.0864, 0.6606, 0.8977], ["H", "1a", 0.1497, 0.9685, 0.5022], ["H", "1a", 0.1829, 0.8984, 0.2692], ["H", "1a", 0.2226, 0.562, 0.9676], ["H", "1a", 0.2596, 0.1151, 0.4593], ["H", "1a", 0.2095, 0.4407, 0.1366], ["H", "1a", 0.2416, 0.2226, 0.1704], ["H", "1a", 0.2522, 0.2469, 0.3128], ["H", "1a", 0.3231, -0.0148, 0.6505], ["H", "1a", 0.3757, 0.1167, 0.2338], ["H", "1a", 0.3774, 0.766, 0.7935], ["H", "1a", 0.4326, 0.8963, 0.3908], ["H", "1a", 0.495, 0.6795, 0.8803], ["H", "1a", 0.5215, 0.635, 0.7396], ["H", "1a", 0.504, 0.7643, 0.5796], ["H", "1a", 0.5025, 0.3104, 0.0622], ["H", "1a", 0.5542, 0.4465, 0.8944], ["H", "1a", 0.5747, -0.0145, 0.7711], ["H", "1a", 0.6099, 0.9119, 0.5355], ["H", "1a", 0.6484, 0.2111, 0.1238], ["H", "1a", 0.6899, 0.2164, 0.8927], ["H", "1a", 0.6951, 0.3997, 0.1277], ["H", "1a", 0.725, 0.7985, 0.605], ["H", "1a", 0.7849, 0.8618, 0.3506], ["H", "1a", 0.8298, 0.6831, 0.2817], ["H", "1a", 0.8253, 0.1243, 0.6261], ["H", "1a", 0.929, 0.1993, 0.7545], ["H", "1a", 0.9328, 0.7593, 0.4098], ["H", "1a", 0.9715, 0.0202, 0.685], ["Cl", "1a", 0.0032, 0.2528, 0.992], ["Cl", "1a", 0.1088, 0.741, 0.5871], ["Cl", "1a", 0.2877, 0.9392, 0.0036], ["Cl", "1a", 0.3828, 0.4389, 0.5174], ["Cl", "1a", 0.6562, 0.1392, 0.4429], ["Cl", "1a", 0.7865, 0.4786, 0.642], ["Cl", "1a", 0.8468, 0.8507, 0.8531], ["Cl", "1a", 0.8867, 0.9811, 0.1656], ["Cl", "1a", 0.9774, 0.4028, 0.3901]], "relaxed_in": "r²SCAN+rVV10", "starting_structure": "a measured one from the Crystallography Open Database", "slab": {"atoms": 136, "thickness_A": 24.9, "surface_cell": {"a": 8.03, "b": 9.34, "gamma": 93.1}}}, "values": {"mean_surface_energy_J_per_m2": null, "ionisation_energy_eV": null, "electron_affinity_eV": null}, "ground_state": {"method": "r²SCAN+rVV10", "program": "dft", "energy_above_hull_meV_per_atom": 64, "magnetic_order": "none"}, "notes_on_the_results": {"notes": ["As cut, the slab seems to have an electric field inside, from a polar cut or from charge that passes between its sides, and it wasn't relaxed. Another termination of this face needn't have one. Such a field tilts a slab's levels, and makes its energy depend on its thickness. So its figures are unreliable, and none is given as a value."], "on_the_method": {"known_error": "None applies, since it gives no value."}}, "run_times": {"this_property": ["The learned potential PET-OMat, first guess at the structure, which DFT may not use (68 atoms): 74 s on 4 vCPUs (AMD EPYC).", "The learned potential PET-OMat, screening and relaxations of candidate slabs, 11 runs: from 8 s (at most 128 atoms) to 19 min (at most 200 atoms, 11 faces) on 16 vCPUs, summing to 50 min.", "r²SCAN+rVV10 single point, 23 runs: from 30 s (68 atoms, 24 k-points) to 16 min (204 atoms, 30 k-points, cell with vacuum) on 16 vCPUs, summing to 89 min.", "r²SCAN+rVV10 single point with band energies, 2 runs (68 atoms, bands at 1 k-point): 18 s (8 k-points) and 29 s (12 k-points) on 16 vCPUs (Intel Xeon).", "HSE06 single point with band energies (68 atoms, 6 k-points, bands at 4 k-points): 1.7 min on 32 vCPUs (Intel Xeon).", "Together these used 38 vCPU-hours.", "These runs were for 8 cuts of its faces together."]}}